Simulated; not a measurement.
{"film": "organosilicate glass (SiCOH) with one methyl group to each Si", "gas": "Ne", "method": "Plane-wave PAW DFT in VASP 6.6.1, at Γ, in fixed periodic cells with one neutral molecule or atom of the gas. The learned potential PET-MAD-S 1.6, with D3, proposed the sites and paths, and chose the optimiser's steps. Any structure here was then relaxed on r²SCAN+rVV10's own forces, with a cutoff of 400 eV and VASP's standard PAW datasets for most non-metals. Those settings also gave the vibrations, and leave multiple bonds such as N₂'s about 1% too long. Energies are single points at those structures, with more accurate datasets and a cutoff of 600 eV, in r²SCAN+rVV10, rev-vdW-DF2, PBE0-D3(BJ) and r²SCAN. The last lacks long-range dispersion, and any of them may prefer another site or path than the first's. Spin is assumed to be absent. Energies have no zero-point or thermal term, unless they say so.", "cells": "The film is modelled by 5 periodic cells, with no surface, which were chosen from 12 for a low energy and a wide gap. Each was built from chosen groups, with no dangling bond, by Wooten, Winer and Weaire's bond switching on our own rough springs, at a chosen 1.3 g/cm³, so its chemistry is assumed, and a deposited film has more defects. The learned potential PET-MAD-S 1.6 then relaxed each, with or without a brief anneal, and kept whichever of 70 or more local disturbances lowered it, and r²SCAN+rVV10 relaxed it to zero stress. This case tried 5 of them, with their atoms relaxed again in VASP.", "check_against_measurements": "This case has no verdict of its own. r²SCAN+rVV10's medians, with zero-point energy, were compared with measurements by marks that were set beforehand. For He, Ne, H₂, O₂, Ar and N₂ in plain, melt-quenched amorphous SiO₂ they're 0.07 eV from silica glass's heats of solution on average, and five bind too strongly. That passes the mark of 0.1 eV, but is 64% of their mean size, so it shows little more than that they're small. SiO₂ of ordinary density that was built by bond switching does the same.", "known_errors": "These are in r²SCAN+rVV10, with percentages of the values' mean size. A case's cells scatter by 0.12 eV (33%) on average, as a standard deviation, so a median of five is itself rough. In cells of 22 films, nearly all of light elements, eight k-points, relaxing at the final settings, or single points in a second code (our DFT code) each moved the value by at most 0.006 eV (under 2%) on average, as did eight copies of the cell with one molecule, in the learned potential. A harder search from another seed found a site more than 0.05 eV lower in 1 of 30 cells, by 0.38 eV (57% of that one).", "film_alone": {"atoms_in_a_cell": {"Si": 22, "C": 22, "O": 33, "H": 66}, "density_g_per_cm3": 1.49, "median_gap_at_Γ_eV": {"r²SCAN+rVV10": 5.89, "rev-vdW-DF2": 5.12, "PBE0-D3(BJ)": 7.6, "r²SCAN": 6.04}}, "definitions": "A cell's energy of solution is that of moving one molecule or atom from the vacuum to the lowest site found in that cell, and is negative where it binds. The gas has to stay whole, with no new covalent bond, though it may bind to a metal's ion, and H₂O, NH₃, HF and H₂ to any cation. The potential relaxed it from dozens of starts in each cell, and r²SCAN+rVV10 from the lowest few of those. A real film also has rare sites that cells so small lack, which could hold the first of a gas more tightly. The gas's vibrations are harmonic, with the film held. One whose force constant is negative or under 0.05 eV/Å² is listed as soft, and is raised to that wherever it's used. The film's strain energy is that of its atoms as they stand, with the gas taken away, minus the relaxed film's. Two of the film's atoms count as bonded up to 0.33 Å beyond their covalent radii's sum, but not a metal to a metal, Si or Ge, nor two cations that only share an edge. A bond is listed as broken or made only if their distance also changes by more than 0.5 Å.", "cells_with_a_value": 5, "median_energy_of_solution_eV": {"r²SCAN+rVV10": -0.12, "rev-vdW-DF2": -0.09, "PBE0-D3(BJ)": -0.06, "r²SCAN": -0.05}, "methods_with_dispersion_agree": {"on_the_sign": true, "spread_eV": 0.06, "as_a_percent_of_r²SCAN+rVV10's": 50}, "r²SCAN+rVV10's_median_with_the_gas's_zero-point_energy_eV": -0.11, "by_cell": {"cell 1": {"energy_above_the_free_gas_eV": {"r²SCAN+rVV10": -0.14, "rev-vdW-DF2": -0.11, "PBE0-D3(BJ)": -0.08, "r²SCAN": -0.06}, "r²SCAN+rVV10": {"zero-point_energy_above_the_free_gas's_eV": 0.01, "gas's_wavenumbers_per_cm": [30, 40, 60], "nearest_contacts_Å": "Ne···H 2.66, Ne···H 2.80, Ne···H 2.87, Ne···H 2.90, Ne···O 3.16, Ne···O 3.17", "gas's_Bader_charge": -0.02, "from_its_centre_to_the_untouched_film's_nearest_atom_Å": 2.65, "film's_largest_move_Å": "H 0.03", "film's_strain_energy_eV": 0.0, "film's_bonds_changed": "none", "film's_atoms_within_4_Å_of_that_centre": "H -1.35 1.49 1.74; H -0.11 -1.95 2.01; H -1.56 -2.04 -1.29; H -2.75 0.43 -0.82; O 2.59 1.19 -1.38; O 2.39 -1.41 -1.52; H -1.09 1.41 -2.71; O 2.81 1.03 1.24; H 0.55 0.67 3.33; H 0.57 2.03 -2.73; Si 2.85 2.05 -0.03; O 1.62 3.11 0.11; H -1.16 -3.40 -0.25; C -1.94 -2.98 -0.88; C -1.98 2.18 2.31; O 1.55 -3.41 -0.07; C 0.30 -2.88 2.42; C -0.47 2.27 -2.99; Si 3.16 -0.13 -2.14; O -3.24 -1.70 1.29; C -3.80 0.72 -0.89; H -0.77 3.12 -2.37"}}, "cell 2": {"energy_above_the_free_gas_eV": {"r²SCAN+rVV10": -0.12, "rev-vdW-DF2": -0.08, "PBE0-D3(BJ)": -0.05, "r²SCAN": -0.04}, "r²SCAN+rVV10": {"zero-point_energy_above_the_free_gas's_eV": 0.01, "gas's_wavenumbers_per_cm": [40, 60, 80], "nearest_contacts_Å": "Ne···H 2.61, Ne···H 2.65, Ne···H 2.68, Ne···H 2.91, Ne···H 2.91, Ne···H 2.98", "gas's_Bader_charge": -0.02, "from_its_centre_to_the_untouched_film's_nearest_atom_Å": 2.54, "film's_largest_move_Å": "H 0.10", "film's_strain_energy_eV": 0.0, "film's_bonds_changed": "none", "film's_atoms_within_4_Å_of_that_centre": "H 0.35 -1.26 -2.27; H -2.38 -1.09 -0.42; H 2.43 -0.85 0.72; H -2.29 0.85 1.58; H -0.16 2.74 -0.97; H -1.67 -0.59 2.40; O 0.88 0.76 2.85; H 1.31 2.88 -0.01; C -1.97 0.45 2.54; O 0.44 -1.83 2.74; Si 1.58 -0.70 2.98; C -0.33 -1.56 -3.07; C -2.88 -1.38 -1.35; C 2.90 -0.82 1.71; C 0.74 3.34 -0.82; Si -0.55 1.46 3.19; H -3.16 -0.46 -1.88; H -0.62 -0.64 -3.61; O -0.54 2.92 2.48; Si -1.81 -2.45 -2.42; H 2.29 -2.74 -1.60; H 3.55 0.06 1.74; H 1.34 3.31 -1.73; H -2.44 3.14 0.05; O 0.98 -3.72 1.02"}}, "cell 3": {"energy_above_the_free_gas_eV": {"r²SCAN+rVV10": -0.13, "rev-vdW-DF2": -0.1, "PBE0-D3(BJ)": -0.07, "r²SCAN": -0.05}, "r²SCAN+rVV10": {"zero-point_energy_above_the_free_gas's_eV": 0.01, "gas's_wavenumbers_per_cm": ["soft", 40, 60], "nearest_contacts_Å": "Ne···H 2.62, Ne···H 2.70, Ne···H 2.90, Ne···H 2.97, Ne···H 2.98, Ne···H 3.08", "gas's_Bader_charge": -0.02, "from_its_centre_to_the_untouched_film's_nearest_atom_Å": 2.6, "film's_largest_move_Å": "H 0.06", "film's_strain_energy_eV": 0.0, "film's_bonds_changed": "none", "film's_atoms_within_4_Å_of_that_centre": "H 1.19 -0.01 -2.34; H 0.36 1.10 2.44; H -0.89 -2.34 1.45; H -0.18 -1.92 -2.26; H 1.72 -2.34 -0.67; H -0.80 1.72 -2.43; O -2.63 1.42 1.22; O -3.07 0.17 -1.09; H 1.98 0.41 2.61; H 3.28 0.30 0.46; H -1.63 -2.62 -1.54; C 1.33 1.23 2.93; C 1.81 0.70 -2.89; H 1.45 1.71 -2.67; H 1.86 -2.09 2.10; C -1.02 -2.59 -2.45; Si -3.66 0.47 0.40; C -0.97 -3.42 1.30; H -3.04 -1.61 1.60; H 3.21 -1.60 -1.29; H -0.06 -3.75 0.77; H 2.83 0.64 -2.49; H -0.10 3.68 -1.05; C 2.76 -2.54 -0.95; C -1.77 2.04 -2.83"}}, "cell 4": {"energy_above_the_free_gas_eV": {"r²SCAN+rVV10": -0.12, "rev-vdW-DF2": -0.09, "PBE0-D3(BJ)": -0.06, "r²SCAN": -0.05}, "r²SCAN+rVV10": {"zero-point_energy_above_the_free_gas's_eV": 0.01, "gas's_wavenumbers_per_cm": [40, 60, 70], "nearest_contacts_Å": "Ne···H 2.69, Ne···H 2.81, Ne···H 2.84, Ne···H 2.94, Ne···O 3.11, Ne···H 3.12", "gas's_Bader_charge": -0.02, "from_its_centre_to_the_untouched_film's_nearest_atom_Å": 2.48, "film's_largest_move_Å": "H 1.74", "film's_strain_energy_eV": 0.0, "film's_bonds_changed": "none", "film's_atoms_within_4_Å_of_that_centre": "H -0.78 2.50 -0.62; H 0.71 -2.59 0.83; H 1.91 1.70 1.23; H 2.84 -0.54 -0.55; O 0.95 0.17 -2.96; H -2.38 1.80 -0.92; O -2.40 -1.91 0.75; H 2.04 -1.78 1.67; O 1.86 2.21 -1.57; O -2.74 -0.84 -1.62; C 1.78 -2.66 1.07; C -1.76 2.69 -1.06; H -1.45 -0.27 3.15; Si 2.30 0.91 -2.45; H 2.34 -2.62 0.13; C 3.36 -0.21 -1.46; Si -3.51 -1.32 -0.27; C 2.58 2.56 1.15; H -3.80 0.90 0.81"}}, "cell 5": {"energy_above_the_free_gas_eV": {"r²SCAN+rVV10": -0.12, "rev-vdW-DF2": -0.09, "PBE0-D3(BJ)": -0.06, "r²SCAN": -0.04}, "r²SCAN+rVV10": {"zero-point_energy_above_the_free_gas's_eV": 0.01, "gas's_wavenumbers_per_cm": [40, 50, 70], "nearest_contacts_Å": "Ne···H 2.54, Ne···H 2.56, Ne···H 2.69, Ne···H 3.00, Ne···H 3.00, Ne···H 3.02", "gas's_Bader_charge": -0.02, "from_its_centre_to_the_untouched_film's_nearest_atom_Å": 2.37, "film's_largest_move_Å": "H 0.18", "film's_strain_energy_eV": 0.01, "film's_bonds_changed": "none", "film's_atoms_within_4_Å_of_that_centre": "H 0.27 -2.26 1.12; H 0.80 2.04 1.32; H -1.07 1.06 -2.23; H 2.23 -1.99 0.18; H -0.97 -2.59 -1.15; H 2.04 0.31 2.20; O 2.67 0.38 -1.65; H -2.60 0.21 -1.96; H -1.62 2.32 1.72; O -1.40 -0.56 3.01; C 0.37 -2.61 2.15; C -2.13 1.04 -2.51; O 1.39 -1.61 -2.81; C 1.18 3.06 1.42; H 1.26 -2.14 2.58; Si 2.78 -1.19 -2.06; O -3.45 -0.02 1.45; C 3.00 -2.23 -0.55; C -0.39 -3.45 -1.52; H 0.27 -3.78 -0.72; O 0.41 3.63 -1.25; H -2.59 1.97 -2.17; Si -2.69 0.43 2.82; Si -1.16 -2.18 3.07; C 3.00 0.00 2.62"}}}, "run_times": ["r²SCAN+rVV10 relaxation and vibrations of the free gas, in VASP (1 atoms): 50 s on 16 vCPUs (AMD EPYC).", "single points in r²SCAN+rVV10, then rev-vdW-DF2, then r²SCAN, then PBE0-D3(BJ), in VASP, 16 runs (1 to 144 atoms): 209 to 1,781 s each on 16 vCPUs (AMD EPYC, Intel Xeon).", "r²SCAN+rVV10 relaxation of the film alone, in VASP, 10 runs (143 atoms): 229 to 743 s each on 16 vCPUs (AMD EPYC, Intel Xeon).", "the search for sites and paths with the learned potential PET-MAD-S 1.6, 5 runs (144 atoms): 1,646 to 3,918 s each on 16 vCPUs (AMD EPYC, Intel Xeon).", "r²SCAN+rVV10 relaxation of the gas at a site, in VASP, 20 runs (144 atoms): 171 to 419 s each on 16 vCPUs (AMD EPYC, Intel Xeon).", "r²SCAN+rVV10 search for the saddle at a top, in VASP, 40 runs (144 atoms): 324 to 1,262 s each on 16 vCPUs (AMD EPYC, Intel Xeon).", "r²SCAN+rVV10 relaxations from both sides of the highest top, in VASP, 5 runs (144 atoms): 887 to 2,391 s each on 16 vCPUs (AMD EPYC).", "single points in r²SCAN+rVV10, in VASP, 10 runs (143 atoms): 223 to 504 s each on 16 vCPUs (AMD EPYC, Intel Xeon).", "r²SCAN+rVV10 vibrations of the gas in the held film, in VASP, 10 runs (144 atoms): 319 to 1,450 s each on 16 vCPUs (AMD EPYC, Intel Xeon).", "r²SCAN+rVV10 second search for a saddle, with the electrons converged to 1e-7 eV, in VASP (144 atoms): 1,096 s on 16 vCPUs (Intel Xeon)."]}